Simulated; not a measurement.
{"material": "amorphous Si₉₄La₆ oxynitride with 48% N", "family": "silicate glasses and oxynitrides", "design": {"base": "Si", "second": "La", "second_percent": 6, "third": null, "third_percent": 0, "fourth": null, "fourth_percent": 0, "nitrogen": 48}, "nominal_atomic_percent": {"La": 2.32, "N": 29.46, "O": 31.91, "Si": 36.31}, "method": "One cell of this glass, which learned potentials quenched from the melt and DFT then relaxed. One cell's values scatter about the glass's. Springs kept the hot anions from pairing. So fast a quench leaves more disorder than a real glass has, and the composition may really crystallise or unmix. VASP then calculated the cells in r²SCAN+rVV10 at one k-point, without spin. A cell counts as relaxed if no force is over 0.15 eV/Å. A learned potential proposes how the ions follow a strain or a field, and directions in which it slides are pinned. That can leave one cell's modulus a fifth too high. The moduli are Voigt's averages, an upper bound. Neighbours are counted within 1.32 times the cation's usual distance to its three nearest anions, and their means are over the cations. The mean bond length averages each kind of bond's median. The formation energy is from the elements' crystals and molecules, whose runs had their own cutoff and k-meshes, with no correction. The electrons' responses are plain r²SCAN's. The spectrum is of independent electrons on a finer mesh, with the empty bands raised by HSE06's shift. Tauc's line is fitted where α is 30,000 to 200,000 per cm, and no gap is given where it ends well below the cells' lowest transitions. The index is at 633 nm, from ε∞ in a finite field, with that spectrum's dispersion.", "check_against_measurements": {"summary": "Against measurements on dense films and bulk glasses of oxides and oxynitrides, this method's mean error, and its root-mean-square error in a change, were: density 1% low and 5% (45 cases); Young's modulus 18% low and 21% (29 cases); index 1% high and 3% (34 cases); dielectric constant κ 3% low and 37% (76 cases); Tauc gap 13% low and 23% (31 cases, and 1 with no value). Over amorphous materials of all sorts, they were 1% high and 2% for 50 bond lengths, and 1% high and 13% for 53 coordination numbers. No formation energy or thermal conductivity was compared.", "properties": {"density": {"bar": "met", "least_change_taken_as_resolved": "12%"}, "Young's modulus": {"bar": "missed, with an error in a change of 21% (23% among films), against a bar of 11% and 64% for predicting no change", "least_change_taken_as_resolved": "26%"}, "refractive index": {"bar": "missed, with an error in a change of 4.1% among films, against a bar of 3.5% and 19% for predicting no change", "least_change_taken_as_resolved": "7%"}, "dielectric constant κ": {"bar": "missed, with an error in a change of 37% (45% among films), against a bar of 15% and 90% for predicting no change", "least_change_taken_as_resolved": "57%"}, "Tauc gap": {"bar": "missed, with an error in a change of 23%, against a bar of 9% and 39% for predicting no change", "least_change_taken_as_resolved": "26%"}, "mean bond length": {"bar": "missed, with an error in a change of 2.7% among films, against a bar of 2% and 22% for predicting no change", "least_change_taken_as_resolved": "4%"}, "mean coordination number": {"bar": "missed, with an error in a change of 13% (15% among films), against a bar of 10% and 69% for predicting no change", "least_change_taken_as_resolved": "17%"}}}, "atoms_in_the_cell": {"La": 3, "N": 29, "O": 31, "Si": 35}, "density_g_per_cm3": 3.265, "youngs_modulus_gpa": 173.267, "mean_coordination": 4.263, "mean_bond_length_angstrom": 1.809, "formation_energy_ev_per_atom": -2.027, "bulk_modulus_gpa": 116.836, "shear_modulus_gpa": 69.15, "failures": [], "structure_from_the_learned_potential": {"cubic_cell_side_angstrom": 10.541, "positions_angstrom": {"La": [[6.342, 6.077, 6.043], [3.669, 8.184, 3.917], [3.135, 3.081, 8.051]], "N": [[1.114, 7.572, 6.408], [7.819, 1.479, 0.064], [7.634, 6.671, 2.966], [3.533, 3.695, 4.51], [5.396, 8.335, 2.267], [7.471, 4.888, 8.618], [9.821, 8.836, 8.156], [9.268, 8.051, 4.829], [3.234, 2.051, 10.245], [5.54, 2.513, 1.503], [9.462, 2.363, 5.55], [0.551, 3.542, 1.825], [5.396, 10.52, 0.463], [4.897, 8.391, 9.998], [1.183, 2.022, 4.058], [1.378, 8.982, 3.803], [5.438, 4.054, 6.831], [1.636, 0.756, 1.798], [7.223, 9.946, 8.87], [7.085, 1.167, 2.705], [3.403, 7.787, 7.79], [8.636, 5.268, 5.241], [1.256, 7.459, 9.467], [0.117, 10.316, 5.834], [9.522, 0.942, 8.097], [7.364, 2.208, 7.925], [2.853, 8.824, 1.349], [4.408, 1.699, 6.184], [4.512, 10.362, 8.146]], "O": [[8.058, 9.319, 2.409], [7.567, 8.134, 6.89], [1.814, 10.197, 9.956], [1.715, 10.091, 7.677], [9.749, 0.991, 2.727], [2.429, 5.273, 7.418], [6.108, 3.108, 4.371], [2.346, 5.506, 3.121], [1.555, 2.27, 6.361], [3.577, 4.068, 1.463], [7.828, 7.393, 9.459], [0.379, 8.939, 1.187], [3.437, 6.11, 10.081], [9.93, 6.133, 8.172], [5.53, 6.354, 8.591], [8.313, 10.447, 4.714], [5.176, 5.417, 3.012], [9.567, 4.188, 10.072], [3.771, 9.667, 5.919], [9.605, 3.783, 7.414], [1.502, 4.406, 9.746], [5.22, 3.495, 9.499], [6.541, 8.355, 4.536], [3.779, 6.559, 5.496], [6.48, 5.775, 0.598], [7.439, 4.078, 2.463], [0.614, 1.988, 10.18], [1.072, 6.044, 1.023], [6.455, 10.235, 6.154], [10.279, 5.96, 3.2], [0.774, 4.399, 5.182]], "Si": [[3.722, 4.611, 3.003], [7.625, 9.172, 5.488], [4.217, 7.174, 9.12], [0.06, 10.243, 7.554], [1.46, 9.606, 2.263], [5.559, 9.876, 9.407], [9.161, 4.814, 8.644], [6.532, 1.136, 1.037], [1.947, 1.105, 0.151], [0.305, 7.468, 7.991], [6.342, 3.571, 8.23], [6.928, 8.246, 2.889], [4.594, 9.055, 1.006], [8.875, 2.198, 7.15], [6.551, 2.752, 2.854], [4.377, 3.007, 0.445], [8.377, 0.221, 3.133], [0.569, 1.886, 2.515], [6.688, 5.487, 2.205], [1.553, 8.737, 0.075], [9.017, 6.506, 4.088], [7.984, 0.956, 9.087], [1.934, 3.22, 4.987], [0.886, 5.212, 2.392], [0.397, 3.519, 0.091], [0.36, 1.384, 5.39], [6.816, 6.136, 9.602], [9.755, 4.115, 5.637], [8.115, 8.6, 8.39], [4.998, 0.21, 6.507], [0.31, 8.692, 5.106], [3.194, 9.452, 7.487], [4.928, 3.069, 5.475], [1.828, 5.968, 10.144], [2.648, 6.671, 6.675]]}}, "structure_relaxed_by_dft": {"cubic_cell_side_angstrom": 10.539, "positions_angstrom": {"La": [[6.326, 6.072, 6.039], [3.642, 8.151, 3.902], [3.131, 3.072, 8.051]], "N": [[1.112, 7.566, 6.401], [7.843, 1.479, 0.074], [7.623, 6.678, 2.961], [3.539, 3.7, 4.525], [5.375, 8.354, 2.286], [7.466, 4.883, 8.621], [9.825, 8.835, 8.155], [9.254, 8.052, 4.833], [3.24, 2.048, 10.242], [5.551, 2.515, 1.499], [9.454, 2.363, 5.538], [0.54, 3.543, 1.819], [5.42, 10.516, 0.472], [4.903, 8.389, 10.001], [1.195, 2.032, 4.058], [1.372, 8.976, 3.797], [5.437, 4.041, 6.842], [1.623, 0.76, 1.791], [7.237, 9.947, 8.884], [7.097, 1.185, 2.715], [3.401, 7.782, 7.793], [8.624, 5.272, 5.241], [1.255, 7.455, 9.463], [0.121, 10.317, 5.831], [9.533, 0.948, 8.094], [7.371, 2.207, 7.931], [2.845, 8.831, 1.337], [4.413, 1.689, 6.167], [4.526, 10.357, 8.145]], "O": [[8.034, 9.329, 2.416], [7.569, 8.127, 6.902], [1.802, 10.2, 9.94], [1.728, 10.094, 7.658], [9.76, 0.977, 2.756], [2.434, 5.264, 7.412], [6.113, 3.14, 4.368], [2.334, 5.502, 3.14], [1.55, 2.277, 6.371], [3.574, 4.062, 1.478], [7.832, 7.39, 9.465], [0.363, 8.938, 1.179], [3.44, 6.101, 10.073], [9.93, 6.128, 8.164], [5.53, 6.351, 8.577], [8.319, 10.437, 4.727], [5.167, 5.428, 3.008], [9.561, 4.187, 10.064], [3.792, 9.645, 5.913], [9.595, 3.781, 7.405], [1.493, 4.409, 9.739], [5.224, 3.48, 9.5], [6.531, 8.337, 4.551], [3.793, 6.559, 5.504], [6.461, 5.788, 0.594], [7.446, 4.09, 2.451], [0.619, 1.994, 10.159], [1.094, 6.048, 1.031], [6.467, 10.227, 6.159], [10.268, 5.97, 3.192], [0.766, 4.406, 5.18]], "Si": [[3.717, 4.609, 3.018], [7.629, 9.156, 5.495], [4.22, 7.172, 9.116], [0.067, 10.242, 7.552], [1.444, 9.605, 2.258], [5.574, 9.875, 9.411], [9.156, 4.813, 8.637], [6.553, 1.142, 1.042], [1.943, 1.107, 0.145], [0.307, 7.466, 7.983], [6.341, 3.564, 8.234], [6.913, 8.249, 2.9], [4.588, 9.061, 1.006], [8.872, 2.189, 7.137], [6.56, 2.765, 2.854], [4.378, 3.004, 0.451], [8.374, 0.224, 3.151], [0.57, 1.888, 2.521], [6.684, 5.496, 2.2], [1.542, 8.737, 0.065], [9.004, 6.507, 4.086], [8.002, 0.96, 9.091], [1.937, 3.228, 4.996], [0.878, 5.213, 2.393], [0.39, 3.518, 0.088], [0.36, 1.384, 5.381], [6.813, 6.138, 9.593], [9.744, 4.114, 5.621], [8.125, 8.601, 8.399], [5.006, 0.205, 6.502], [0.305, 8.689, 5.104], [3.206, 9.446, 7.488], [4.937, 3.066, 5.479], [1.828, 5.969, 10.14], [2.646, 6.67, 6.676]]}}, "run_times": ["melt and quench on the learned potential PET-MAD-S 1.6 (with VASP's single points, to correct its pressure), 6 runs (96 to 101 atoms): 4,641 to 5,703 s each on 4 vCPUs (AMD EPYC, Intel Xeon).", "r²SCAN+rVV10 relaxation in VASP, 6 runs (96 to 101 atoms): 159 to 452 s each on 16 vCPUs (AMD EPYC, Intel Xeon).", "r²SCAN response to a field in VASP, 4 runs (96 to 101 atoms): 710 to 1,481 s each on 16 vCPUs (AMD EPYC, Intel Xeon).", "r²SCAN+rVV10 force constants in VASP, 4 runs (96 to 101 atoms): 312 to 474 s each on 16 vCPUs (AMD EPYC, Intel Xeon).", "r²SCAN+rVV10 elastic constants in VASP, 6 runs (96 to 101 atoms): 694 to 1,317 s each on 16 vCPUs (AMD EPYC, Intel Xeon).", "HSE06 levels in VASP, 4 runs (96 to 101 atoms): 138 to 175 s each on 16 vCPUs (AMD EPYC, Intel Xeon).", "r²SCAN optical spectrum in VASP, 4 runs (96 to 101 atoms): 496 to 744 s each on 16 vCPUs (AMD EPYC, Intel Xeon)."]}